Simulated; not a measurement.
{"material": "amorphous Zr₆₁Si₃₉ oxide", "nominal_atomic_percent": {"O": 66.67, "Si": 13.0, "Zr": 20.33}, "how_its_cells_were_made": "The learned potential PET-MAD-S 1.6 cooled 6 melts of about 100 atoms (starting temperature 4000 K) at 87 to 89 K/ps, with its pressure corrected to DFT's, to 45% of their starting temperature, and then to 300 K in a few ps. VASP, in r²SCAN+rVV10 without spin, then relaxed each glass's atoms and volume at 0 K. Springs kept the hot anions from pairing. So fast a quench leaves more disorder than a real glass has, and the composition may really crystallise or unmix.", "cell": "Number 6 of 6. One cell's values scatter about the glass's.", "atoms_in_the_cell": {"O": 68, "Si": 13, "Zr": 21}, "structure": {"method": "A learned potential's quench, last relaxed in r²SCAN+rVV10 by our DFT code.", "cubic_cell_side_angstrom": 11.032, "positions_angstrom": {"O": [[2.78, 3.39, 4.71], [2.04, 2.04, 9.46], [3.68, 5.41, 6.71], [3.65, 9.87, 9.24], [10.79, 1.62, 8.19], [9.06, 10.84, 4.83], [6.61, 9.64, 9.22], [1.3, 1.8, 5.99], [8.83, 10.72, 1.42], [2.24, 10.99, 1.41], [8.3, 6.02, 7.71], [6.7, 8.31, 3.2], [5.29, 5.33, 4.73], [7.94, 6.02, 3.81], [8.21, 4.85, 10.47], [4.52, 10.48, 3.24], [9.76, 7.35, 9.83], [2.51, 5.2, 10.47], [10.96, 3.61, 9.93], [5.41, 1.67, 8.91], [9.46, 10.01, 9.4], [3.71, 7.43, 4.99], [10.18, 2.16, 4.54], [6.8, 0.99, 0.06], [9.42, 8.07, 3.06], [4.25, 1.46, 0.27], [10.61, 5.51, 0.34], [8.89, 3.59, 8.35], [8.02, 6.89, 1.32], [6.1, 3.6, 10.77], [4.84, 6.79, 1.21], [1.06, 5.8, 5.21], [4.86, 2.13, 3.32], [4.09, 3.82, 1.41], [1.63, 1.44, 3.27], [6.24, 0.67, 4.98], [5.33, 9.76, 0.66], [0.93, 7.02, 2.04], [2.97, 5.67, 2.94], [0.02, 10.26, 3.01], [4.0, 2.37, 6.77], [8.9, 2.23, 0.14], [10.73, 10.1, 6.59], [0.38, 4.08, 2.76], [2.52, 8.11, 10.89], [3.0, 7.35, 8.46], [1.59, 2.79, 0.93], [8.5, 2.08, 6.35], [1.27, 3.87, 7.75], [3.44, 0.69, 5.01], [10.82, 9.26, 0.63], [0.24, 6.27, 7.82], [1.33, 9.01, 4.62], [4.0, 3.93, 8.88], [7.59, 3.59, 4.55], [8.89, 4.07, 2.22], [10.01, 4.71, 5.87], [6.34, 3.6, 7.63], [6.32, 4.4, 2.36], [10.94, 1.03, 1.2], [8.25, 9.07, 7.48], [5.76, 7.12, 6.65], [1.13, 9.1, 8.86], [10.17, 7.54, 5.93], [7.9, 0.81, 8.54], [3.01, 8.51, 2.59], [6.2, 6.68, 9.73], [7.46, 1.66, 2.38]], "Si": [[10.84, 6.09, 6.24], [4.62, 6.36, 5.79], [8.04, 10.25, 8.68], [10.45, 10.52, 1.52], [2.85, 2.07, 5.7], [4.88, 0.72, 4.17], [7.73, 4.51, 3.22], [7.95, 7.37, 2.91], [0.75, 2.72, 8.8], [8.14, 1.07, 1.0], [1.46, 1.36, 1.67], [2.59, 8.64, 9.35], [4.9, 2.9, 7.99]], "Zr": [[10.22, 7.4, 0.98], [10.28, 9.25, 4.71], [2.74, 6.53, 0.96], [8.03, 1.47, 4.48], [5.66, 2.41, 1.35], [3.19, 3.14, 10.67], [8.1, 4.13, 6.61], [2.02, 7.18, 3.96], [4.24, 4.25, 3.43], [6.54, 5.62, 0.27], [5.09, 10.86, 10.09], [0.57, 3.53, 4.54], [10.38, 1.05, 6.39], [9.75, 5.33, 9.35], [10.4, 8.67, 8.24], [2.53, 5.43, 8.28], [7.51, 2.56, 9.45], [2.3, 10.41, 3.34], [5.01, 8.65, 2.16], [6.96, 7.51, 8.11], [10.46, 3.62, 1.0]]}}, "density": {"method": "The volume that VASP's r²SCAN+rVV10 gave after the learned potential's quench.", "known_error": "It was 4% from the measured density (root mean square) in 45 oxide glasses and dense films.", "g_per_cm3": 4.17}, "thermal_conductivity": {"method": "Calculated by the harmonic theory of Allen and Feldman, in r²SCAN+rVV10 without spin, by our plane-wave PAW DFT code. That relaxed the cell's atoms again at its volume, to 0.003 eV/Å, and found its force constants by perturbation theory, at 500 eV and Γ. They were interpolated to 4×4×4 wavevectors, with the long-ranged forces of the Born charges. A mode's diffusivity sums its couplings to the others by the heat flux, and we gave that sum's delta function a Gaussian's standard deviation of 1.2 meV, which is four spacings of the lower half of the modes. The modes have Bose–Einstein statistics, and the structure is frozen at every temperature. Anharmonicity, the long free paths of sound waves, any electrons' heat and a film's interfaces are left out.", "known_error": "It usually reads low, and it failed its check on films. For about 55 bulk oxide glasses at room temperature, it gave a median 0.8 of the measured value, and 0.65 to 1.1 for eight in ten. About a quarter of those were measured as diffusivities, which we multiplied by our own heat capacities. For 19 oxide and nitride films the median was 0.8 too, but that range was 0.5 to 1.6, and it predicted the changes between one laboratory's films no better than assuming none. In–Zn and In–Ga–Zn oxides read 0.45 to 0.75, and no oxide of Hf or Zr could be checked. Other temperatures are nearly unchecked, and the cold values can be much lower still, as Si₃N₄'s was at 100 K.", "cautions": ["Some of these results are doubtful; see the notes after them."], "at_300_k_w_per_m_k": 0.796, "along_x_y_and_z_at_300_k_w_per_m_k": [0.818, 0.793, 0.776], "by_temperature_w_per_m_k": {"100 K": 0.406, "150 K": 0.559, "200 K": 0.665, "250 K": 0.741, "300 K": 0.796, "400 K": 0.868, "500 K": 0.911, "600 K": 0.939}, "notes_on_the_results": {"cautions": ["In this cell, some interpolated modes away from Γ are imaginary, and are left out."]}}, "dielectric_response": {"method": "Perturbation theory in r²SCAN+rVV10 by our DFT code, on a shifted 2×2×2 mesh, with the ions' part from the harmonic modes at Γ. One soft mode can dominate that part in a cell.", "known_error": "These weren't themselves checked against measurements. In 356 oxide cells both constants were a median 2% above those of a method in VASP, whose static constant erred by about 25% against measured oxides. That one was 1.6 to 1.8 times too high for five of nine films with much La or Zr, and only 0.4 to 0.6 of the four highest measured constants, those of Nb₂O₅, SrTa₂O₆, LaLuO₃ and a bismuth borate.", "electronic_dielectric_constant": 3.59, "static_dielectric_constant": 16.4, "mean_born_charges_e": {"O": -2.19, "Si": 3.56, "Zr": 4.9}}, "run_times": ["r²SCAN+rVV10 relaxation, perturbation theory with a field and Allen–Feldman sums in our DFT code (102 atoms): 568 s on 16 vCPUs (AMD EPYC)."]}